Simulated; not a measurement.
{"formula": "FeNi2Rh", "space_group": "I4/mmm", "property": "optical response and colour of a metal", "method": {"name": "r²SCAN", "program": "dft", "known_error": "In our tests on 21 metals, its reflectance near 633 nm missed the measured one by 4 percentage points in the median, but by 19 to 28 in copper, TiN and AuAl₂, and in an earlier test by 38 in VN."}, "notes": ["The spectrum is that of independent particles, without local fields or spin–orbit coupling. The free electrons' damping isn't calculated, but taken as 0.1 eV. The transitions between bands are smeared by 0.1 eV, and their lifetimes, which would smooth peaks and dips, are left out.", "A reflectance is a flat surface's at normal incidence, and the colour is that of its mirror reflection in daylight. They and ε are means over polarisations. The film is free-standing and has that mean ε, and the sunlight is AM1.5G. The sphere is far smaller than the wavelength, and a value for a range is a mean over photon energy.", "These are the figures of the magnetic order that is given, and can change much with that order. The plasma energy and colour can be far off if the moments are false.", "The lowest plasmon is taken as the first energy at which ε₁ rises through zero with an ε₂ under 2, or under 5 if that zero is sharp.", "The remaining notes are on the crystal's structure and ground state.", "r²SCAN puts the magnetic metals Cr, Fe and Co too low in energy beside many of their compounds, so one that has been made can seem unstable, most of all where that element is among its competing phases.", "r²SCAN can give a metal moments that are too large, or that the real one lacks, and can choose the wrong order."], "caution": "The crystal's structure or ground state is in some doubt; see the notes after the results.", "structure": {"cell": {"a": 3.599, "c": 7.33}, "sites": [["Fe", "2a", 0, 0, 0], ["Ni", "4d", 0, 0.5, 0.25], ["Rh", "2b", 0, 0, 0.5]], "relaxed_in": "r²SCAN", "starting_structure": "a calculated one from the Alexandria database"}, "values": {"unscreened_plasma_energy_of_free_electrons_eV": 5.61, "least_unscreened_plasma_energy_over_polarisations_eV": 5.56, "polarisation_of_plasmon_and_onset": "none, as they are those of the mean ε", "lowest_plasmon_eV": null, "interband_onset_eV": null, "reflectance_percent": {"450 nm": 68, "550 nm": 66, "633 nm": 66, "650 nm": 66}, "permittivity_at_633_nm": {"ε1": -7.1, "ε2": 35}, "interband_ε2": {"0.5 eV": 29, "0.75 eV": 36, "1 eV": 45, "1.25 eV": 48, "1.5 eV": 41, "2 eV": 34, "3 eV": 15, "5 eV": 5.3}, "plasmonic_quality_−ε1/ε2_at_633_nm": 0.2, "colour_CIELAB": {"L*": 85, "a*": 1, "b*": -1, "C*": 1}, "sunlight_absorbed_by_an_opaque_piece_percent": 33, "daylight_through_a_10_nm_film_percent": 13, "width_of_hyperbolic_range_eV": 0.0, "absorption_of_a_small_sphere_in_water_um2_per_um3": {"400 to 700 nm": 9.9, "700 to 1350 nm": 3.3}, "mean_interband_ε2_from_800_to_2500_nm": 42}, "ground_state": {"method": "r²SCAN", "program": "dft", "energy_above_hull_meV_per_atom": 20, "magnetic_order": "ferromagnetic"}, "notes_on_the_results": {"notes": ["The free electrons' plasma energy is 5.61 eV (5.6 across c and 5.7 along c). The mean ε₁ first rises through zero at 0.86 eV, but with an ε₂ of 44 that is too damped to count as a plasmon. The mean ε has no plasmon up to 24 eV.", "Up to 8 eV, the mean ε₂ of the transitions between bands has a local peak of 49 at 1.2 eV. It is already over 1 at 0.3 eV, the lowest energy that is looked at, so no onset is given.", "The absorption of a small sphere of it in water has no strong, clear peak between 0.5 and 5 eV, but rises to 100 μm² per μm³ by 5 eV. The sphere's plasmon needs ε₁ near −3.5 and a small ε₂.", "From 0.81 eV to 1.31 eV, ε₁ is negative for one polarisation and positive for another. But to count as hyperbolic it has to be larger in size than ε₂ in both, and no such range is 0.05 eV wide. Within that stretch it comes nearest at 0.90 eV, where ε is 8.9 + 44i across c and −10 + 49i along c.", "The remaining notes are on the crystal's structure and ground state.", "The crystal lies 20 meV per atom above another structure of this formula, one from Alexandria in space group P4/mmm.", "The ground state leaves out spin–orbit coupling, which is strong on Rh, and can change or remove the moments, and with them the order and any gap."]}, "run_times": {"this_property": ["r²SCAN single point with independent-particle optics (4 atoms, 4,500 k-points, 2,250-point k-mesh for the optics, 76 bands, k·p interpolation between the k-points, spin-polarised): 3.8 min on 4 vCPUs (Intel Xeon)."]}}